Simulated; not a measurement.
{"formula": "RhPdSn4", "space_group": "P4/mmm", "property": "Bader charges", "method": {"name": "r²SCAN, with Bader's analysis of the density", "program": "our DFT code", "known_error": "In our tests on over 100 crystals, our DFT code's and VASP's mean charges of an element differed by 0.01 e in the median, and by about 0.3 e at most, in perchlorates, where our DFT code's match a calculation with all the electrons."}, "notes": ["A Bader charge is not an oxidation state: in a salt it's usually smaller, and in an alloy it also counts how the atoms share the space.", "Our own script averages the atoms' charges, and gives any maximum of the density on a bond between two like atoms of a non-metal or metalloid to those atoms.", "Electrons between the atoms, as in an electride, count as an atom's unless the density has a maximum there.", "The values leave out spin–orbit coupling."], "values": {"mean_charges_e": {"Rh": -0.94, "Pd": -0.86, "Sn": 0.45}, "mean_basin_volumes_Å3": {"Rh": 21.0, "Pd": 21.0, "Sn": 22.4}}, "structure": {"cell": {"a": 4.529, "c": 6.402}, "sites": [["Rh", "1a", 0, 0, 0], ["Pd", "1d", 0.5, 0.5, 0.5], ["Sn", "4i", 0, 0.5, 0.2458]], "relaxed_in": "r²SCAN", "starting_structure": "a calculated one from the Alexandria database"}, "ground_state": {"method": "r²SCAN", "program": "our DFT code", "energy_above_hull_meV_per_atom": 0, "magnetic_order": "none"}, "run_times": {"this_property": ["Our DFT code, r²SCAN single point with Bader charges (6 atoms, 640 k-points): 18 s on 4 vCPUs (AMD EPYC)."]}}